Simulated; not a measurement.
{"formula": "La2Sn3Bi3", "space_group": "Pmmm", "property": "Mössbauer parameters", "of": {"nucleus": "119Sn"}, "method": {"name": "r²SCAN+rVV10", "program": "dft", "known_error": "In our tests its isomer shifts missed 27 measured ones by 0.12 mm/s on average, and its splittings were typically a quarter off, and too large for tin(II)."}, "notes": ["The parameters are for atoms at rest. Velocities are for the γ ray of 23.87 keV. The splitting has the sign of eQVzz, for the excited level's tabulated quadrupole moment Q of −132 mb (Stone, IAEA, INDC(NDS)-0833, 2021). A site's number counts its element's sites in the structure's order.", "The isomer shift is against CaSnO₃ or SnO₂, from the density at the nucleus by a straight line that is fitted to the measured shifts of 27 sites. How well it ranks similar crystals hasn't been tested.", "Spin–orbit coupling is left out, which can move the gradients at and beside Sn and Bi. In our tests it moved some heavy elements' by next to nothing, and Bi's in Bi₂Se₃ by over half."], "structure": {"cell": {"a": 4.829, "b": 5.059, "c": 9.536}, "sites": [["La", "2q", 0, 0, 0.2473], ["Sn", "1e", 0, 0.5, 0], ["Sn", "2t", 0.5, 0.5, 0.2391], ["Bi", "1b", 0.5, 0, 0], ["Bi", "1d", 0.5, 0, 0.5], ["Bi", "1g", 0, 0.5, 0.5]], "relaxed_in": "r²SCAN+rVV10", "starting_structure": "a calculated one from the Alexandria database"}, "values": {"sites": {"Sn1": {"isomer_shift_mm_per_s": 2.49, "quadrupole_splitting_mm_per_s": -1.31, "Vzz_1e21_V_per_m2": 15.8, "asymmetry": 0.1, "Vzz_axis": "along a"}, "Sn2": {"isomer_shift_mm_per_s": 2.6, "quadrupole_splitting_mm_per_s": -1.4, "Vzz_1e21_V_per_m2": 16.8, "asymmetry": 0.11, "Vzz_axis": "along c"}}, "mean_isomer_shift_mm_per_s": 2.57}, "ground_state": {"method": "r²SCAN+rVV10", "program": "dft", "energy_above_hull_meV_per_atom": 62, "magnetic_order": "none"}, "notes_on_the_results": {"notes": ["By Löwdin's projections, Sn1's valence shell holds 1.56 s and 2.55 p electrons, of which the p orbital along the axis of Vzz holds 0.74 electrons, and the two across it 0.91 each on average; Sn2's valence shell holds 1.61 s and 2.50 p electrons, of which the p orbital along the axis of Vzz holds 0.72 electrons, and the two across it 0.89 each on average. These counts move charge from anions to cations, so they compare only between sites with like neighbours, and to about 0.03 electron. In our tests an imbalance of under 0.2 electron followed the gradient poorly. In a few test crystals an s electron was worth about +3.6 mm/s of shift, and a p electron −0.4.", "The remaining notes are on the crystal's structure and ground state.", "Another structure of this formula, one from Alexandria in space group Pmmm too but with its atoms arranged differently, lies 5 meV per atom below the crystal."]}, "run_times": {"this_property": ["r²SCAN+rVV10 single point with electric field gradients, 2 runs (8 atoms): 27 s (800 k-points) and 36 s (1,764 k-points) on 16 vCPUs (Intel Xeon).", "r²SCAN+rVV10 single point (8 atoms, 392 k-points): 20 s on 16 vCPUs (Intel Xeon).", "Together these used 22 vCPU-minutes."]}}